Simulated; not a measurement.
{"formula": "Y3CuAl3Sn2", "space_group": "P-62m", "property": "plasma frequency and Fermi velocity", "method": {"name": "r²SCAN", "program": "The DFT code and BoltzTraP2 26.3.1", "known_error": "In our tests on 28 metals, its plasma frequencies missed the measured ones by 13% in the median and were mostly too high, most of all in the magnets Fe and FeSn, at 1.7 and 2.6 times the measured."}, "notes": ["BoltzTraP2 interpolated the bands from 96 irreducible k-points. The sums over the Fermi surface are at 300 K, without spin–orbit coupling. The plasma frequency is Drude's, unscreened. All electrons are taken to have one mean free path λ, which isn't calculated. Correlations that make electrons heavier are left out."], "values": {"plasma_frequency_eV": 3.64, "rms_fermi_velocity_1e5_m_per_s": 5.49, "resistivity_times_mean_free_path_1e-16_ohm_m2": 21.1, "lowest_plasma_frequency_eV": 3.26, "highest_plasma_frequency_eV": 3.81, "resistivity_times_mean_free_path_along_best_axis_1e-16_ohm_m2": 19.2, "resistivity_times_mean_free_path_along_worst_axis_1e-16_ohm_m2": 26.0}, "structure": {"cell": {"a": 7.285, "c": 4.271}, "sites": [["Y", "3f", 0.3866, 0, 0], ["Cu", "1a", 0, 0, 0], ["Al", "3g", 0.7788, 0, 0.5], ["Sn", "2d", "1/3", "2/3", 0.5]], "relaxed_in": "r²SCAN", "starting_structure": "a calculated one from the Alexandria database"}, "ground_state": {"method": "r²SCAN", "program": "dft", "energy_above_hull_meV_per_atom": 30, "magnetic_order": "none"}, "notes_on_the_results": {"notes": ["The plasma frequency is 3.81 eV in the ab plane and 3.26 along c, with a root mean square of 3.64. On their own k-mesh, these sums have 0.37 states per eV and atom at the Fermi level.", "The resistivity times λ is 19.2 × 10⁻¹⁶ Ω m² in the ab plane and 26.0 along c, with a harmonic mean of 21.1."]}, "run_times": {"this_property": ["r²SCAN single point with band energies, 2 runs (9 atoms, 324 k-points): 20 s (bands at 48 k-points) and 22 s (bands at 96 k-points) on 4 vCPUs (AMD EPYC).", "r²SCAN single point with band energies (9 atoms, 324 k-points, bands at 320 k-points): 16 s on 16 vCPUs (AMD EPYC).", "BoltzTraP2, band interpolation and Boltzmann transport, 2 runs (9 atoms, 3 bands): 3 s (96 irreducible k-points) and 4 s (48 irreducible k-points) on 4 vCPUs (AMD EPYC).", "Together these used 7.5 vCPU-minutes."]}}